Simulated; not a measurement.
{"formula": "Au13Ga2", "space_group": "P-1", "property": "Mössbauer parameters", "of": {"nucleus": "197Au"}, "method": {"name": "r²SCAN", "program": "dft", "known_error": "Those of linear gold(I) were 11 to 38% too small, and those of square-planar gold(III) up to 1.9 mm/s off, most of all where the measured one is near zero."}, "notes": ["Spin–orbit coupling is left out, which can move the gradients at and beside Au. In our tests it moved some heavy elements' by next to nothing, and Bi's in Bi₂Se₃ by over half.", "Where the asymmetry is near 1, the signs and Vzz's axis say little."], "caution": "Some of these results are doubtful; see the notes after them.", "values": {"sites": {"Au1": {"isomer_shift_mm_per_s": null, "quadrupole_splitting_mm_per_s": -1.52, "Vzz_1e21_V_per_m2": -14.3, "asymmetry": 0.19, "Vzz_axis": "at 21° to its shortest bond (to Au)"}, "Au2": {"isomer_shift_mm_per_s": null, "quadrupole_splitting_mm_per_s": 1.66, "Vzz_1e21_V_per_m2": 15.3, "asymmetry": 0.38, "Vzz_axis": "at 39° to its shortest bond (to Ga)"}, "Au3": {"isomer_shift_mm_per_s": null, "quadrupole_splitting_mm_per_s": -1.21, "Vzz_1e21_V_per_m2": -10.8, "asymmetry": 0.58, "Vzz_axis": "towards a neighbouring Au"}, "Au4": {"isomer_shift_mm_per_s": null, "quadrupole_splitting_mm_per_s": 1.38, "Vzz_1e21_V_per_m2": 12.7, "asymmetry": 0.35, "Vzz_axis": "at 40° to its shortest bond (to Ga)"}, "Au5": {"isomer_shift_mm_per_s": null, "quadrupole_splitting_mm_per_s": -1.8, "Vzz_1e21_V_per_m2": -16.3, "asymmetry": 0.49, "Vzz_axis": "at 90° to its shortest bond (to Ga)"}, "Au6": {"isomer_shift_mm_per_s": null, "quadrupole_splitting_mm_per_s": -0.47, "Vzz_1e21_V_per_m2": -3.93, "asymmetry": 0.91, "Vzz_axis": "at 46° to its shortest bond (to Au)"}, "Au7": {"isomer_shift_mm_per_s": null, "quadrupole_splitting_mm_per_s": 1.66, "Vzz_1e21_V_per_m2": 13.6, "asymmetry": 0.98}}}, "structure": {"cell": {"a": 6.786, "b": 7.083, "c": 7.16, "alpha": 64.04, "beta": 62.97, "gamma": 68.27}, "sites": [["Au", "1a", 0, 0, 0], ["Au", "2i", 0.1094, 0.1342, 0.5101], ["Au", "2i", 0.1496, 0.5718, 0.2306], ["Au", "2i", 0.1816, 0.3158, 0.0013], ["Au", "2i", 0.3493, 0.3618, 0.5508], ["Au", "2i", 0.3538, 0.8779, 0.2079], ["Au", "2i", 0.4561, 0.7963, 0.814], ["Ga", "2i", 0.2188, 0.7053, 0.6811]], "relaxed_in": "r²SCAN", "starting_structure": "a calculated one from the Alexandria database"}, "ground_state": {"method": "r²SCAN", "program": "dft", "energy_above_hull_meV_per_atom": 34, "magnetic_order": "none"}, "notes_on_the_results": {"notes": ["The parameters are for atoms at rest. Velocities are for the γ ray of 77.3 keV. The splitting has the sign of eQVzz, for the ground level's tabulated quadrupole moment Q of +547 mb (Stone, IAEA, INDC(NDS)-0833, 2021). A site's number counts its element's sites in the structure's order.", "At Au1 the isomer shift comes out as −0.54 mm/s.", "At Au2 the isomer shift comes out as +0.06 mm/s.", "At Au3 the isomer shift comes out as −0.61 mm/s.", "At Au4 the isomer shift comes out as +0.66 mm/s.", "At Au5 the isomer shift comes out as +0.86 mm/s.", "At Au6 the isomer shift comes out as −0.36 mm/s.", "At Au6, a coarser mesh of k-points changes the quadrupole splitting by 0.04 mm/s.", "At Au7 the isomer shift comes out as +0.66 mm/s.", "At Au7 the asymmetry is so near 1 that the quadrupole splitting and Vzz have no sign.", "By Löwdin's projections in the DFT code, Au1's d orbitals hold 9.76 electrons, and dxy + dx²−y² − (dxz + dyz)/2 − dz² is +0.02, with z along the axis of Vzz; Au2's d orbitals hold 9.72 electrons, and dxy + dx²−y² − (dxz + dyz)/2 − dz² is +0.02, with z along the axis of Vzz; Au5's d orbitals hold 9.71 electrons, and dxy + dx²−y² − (dxz + dyz)/2 − dz² is +0.01, with z along the axis of Vzz. These counts move charge from anions to cations, so they compare only between sites with like neighbours, and to about 0.03 electron. A positive imbalance makes Vzz more positive, but uneven p orbitals, which aren't counted, often outweigh it.", "The isomer shift is against a source in Pt, from the density at the nucleus by a straight line that is fitted to the measured shifts of 12 sites. It misses those by nearly a fifth of their range, so the shift isn't given as a value."]}, "run_times": {"this_property": ["r²SCAN single point with electric field gradients (15 atoms, 720 k-points): 2.3 min on 16 vCPUs (Intel Xeon).", "r²SCAN single point with electric field gradients on a coarser k-mesh as a check (15 atoms, 392 k-points): 2.9 min on 16 vCPUs (Intel Xeon).", "r²SCAN single point (15 atoms, 392 k-points): 36 s on 16 vCPUs (AMD EPYC).", "Together these used 93 vCPU-minutes."]}}